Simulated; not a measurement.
{"formula": "Zn2CoCl6", "space_group": "C2/c", "property": "electric field gradients and quadrupole couplings", "method": {"name": "r²SCAN+U+rVV10 (U = 2.3 eV on Co)", "program": "dft", "known_error": "In our tests on 74 crystals, none a known magnet or with a U, 83 quadrupole couplings lay typically 10% from the measured ones, but small ones can be far off, and in four salts with nearly degenerate d orbitals Fe's Mössbauer splittings were mostly 1.6 to 3 times too large."}, "notes": ["The gradients are for atoms at rest. Vzz is the tensor's principal value of largest size. A coupling is the size of eQVzz/h, for the isotope's tabulated quadrupole moment Q (Stone, IAEA, INDC(NDS)-0833, 2021). A site's number counts its element's sites in the structure's order.", "The gradients are those of the magnetic state, whose order, uneven filling of the orbitals or slight distortion can give a site a gradient or an asymmetry that the structure's symmetry forbids. Where it makes a site's atoms differ, the largest is given. An NQR line leaves out the hyperfine field of that order, which would split it.", "The remaining notes are on the crystal's structure and ground state.", "In our tests on five chlorides and bromides, the gap in r²SCAN with a U was up to 1.5 eV too narrow.", "r²SCAN+U+rVV10 can choose the wrong magnetic order, or give one to a crystal that really has none."], "caution": "Some of these results are doubtful; see the notes after them.", "values": {"sites": {"Zn": {"Vzz_1e21_V_per_m2": 2.2, "asymmetry": 0.26, "isotope": "67Zn", "quadrupole_coupling_size_MHz": 6.48, "highest_NQR_line_MHz": 1.92}, "Co": {"Vzz_1e21_V_per_m2": 3.57, "asymmetry": 0.3, "isotope": "59Co", "quadrupole_coupling_size_MHz": 36.2, "highest_NQR_line_MHz": 7.69}, "Cl1": {"Vzz_1e21_V_per_m2": 11.2, "asymmetry": 0.94, "Vzz_axis": "at 28° to its shortest bond (to Zn)", "isotope": "35Cl", "quadrupole_coupling_size_MHz": 22.1, "highest_NQR_line_MHz": 12.6}, "Cl2": {"Vzz_1e21_V_per_m2": -11.0, "asymmetry": 0.97, "isotope": "35Cl", "quadrupole_coupling_size_MHz": 21.7, "highest_NQR_line_MHz": 12.5}, "Cl3": {"Vzz_1e21_V_per_m2": -11.7, "asymmetry": 0.79, "Vzz_axis": "at 89° to its shortest bond (to Zn)", "isotope": "35Cl", "quadrupole_coupling_size_MHz": 23.1, "highest_NQR_line_MHz": 12.7}}}, "structure": {"cell": {"a": 12.851, "b": 12.411, "c": 6.042, "beta": 113.61}, "sites": [["Zn", "8f", 0.1992, 0.0846, 0.335], ["Co", "4e", 0, 0.3208, 0.25], ["Cl", "8f", 0.1134, 0.4125, 0.5907], ["Cl", "8f", 0.1195, 0.233, 0.1143], ["Cl", "8f", 0.1397, 0.0764, 0.6393]], "relaxed_in": "r²SCAN+U+rVV10 (U = 2.3 eV on Co)", "starting_structure": "a calculated one from the Alexandria database"}, "ground_state": {"method": "r²SCAN+U+rVV10", "program": "dft", "energy_above_hull_meV_per_atom": 39, "magnetic_order": "antiferromagnetic"}, "notes_on_the_results": {"notes": ["By Löwdin's projections, Cl1's p orbital along the axis of Vzz holds 1.78 electrons, and the two across it 1.93 each on average; Cl2's p orbital along the axis of Vzz holds 1.97 electrons, and the two across it 1.82 each on average; Cl3's p orbital along the axis of Vzz holds 1.98 electrons, and the two across it 1.84 each on average. These counts move charge from anions to cations, so they compare only between sites with like neighbours, and to about 0.03 electron. In our tests an imbalance of under 0.2 electron followed the gradient poorly.", "Where the asymmetry is near 1, Vzz's sign and axis say little.", "The remaining notes are on the crystal's structure and ground state.", "The crystal's relaxation moved far from the starting structure.", "The electrons with a U may settle in several states, and this is the lowest that a search found in this cell."]}, "run_times": {"this_property": ["r²SCAN+U+rVV10 single point with electric field gradients (18 atoms, 90 k-points, spin-polarised): 80 s on 16 vCPUs (Intel Xeon).", "r²SCAN+U+rVV10 single point (18 atoms, 90 k-points, spin-polarised): 1.7 min on 16 vCPUs (Intel Xeon).", "Together these used 48 vCPU-minutes."]}}